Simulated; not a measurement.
{"stack_from_the_bottom_up": "Mo(110) | about 7 Å of melt-quenched MoO2 | Ru(0001)", "subject": "The electrical resistance and the adhesion of a thin melt-quenched film between two conductors, as at the floor of a via in a chip's wiring.", "series": ["Mo(110) | about 7 Å of melt-quenched MoO2 | another conductor (what changes is that conductor, and with it the match of the lattices)"], "method": {"structure": "Plane-wave PAW r²SCAN in our DFT code, at 0 K, with a smooth cutoff centred on 540 eV and no spin–orbit coupling. The slab has 199 atoms and 97 Å², with vacuum beyond it and a dipole correction. Its crystals share one plane lattice, at which each bulk was relaxed along the normal. Each lead's outer planes keep that bulk's spacing, and the upper ones move as one block. The rest was relaxed with 10 k-points in the plane and 0.2 eV of Gaussian smearing, with spin. The samples were first relaxed without spin.", "search": "The film's atoms were placed at random and heated to 3750 K between frozen leads, at a chosen density, on the learned potential PET-MAD-XS. It was cooled at once or within up to 7 ps (with every mass set to 40 u), and then briefly warmed to 700 K with the leads and its thickness free. Of 45 such quenches, PET-MAD picked the lowest that kept both leads whole and were nowhere much ordered, or else the least ordered. r²SCAN relaxed 3, which can order one further, and its lowest is given. So they're small samples of a very fast quench, chosen against order, and neither the film's lowest form nor a deposited film.", "resistance": "Landauer transmission at zero bias between two semi-infinite perfect crystals, from plane-wave PAW DFT in our DFT code, in r²SCAN, PBEsol and LDA, all on one structure. The junction's potential comes from a slab of 359 atoms, with about 15 Å or more of each crystal, k-points that span 38 Å or more, a Gaussian smearing of 0.1 eV and no search for lower electronic states. Each crystal's potential comes from a bulk run of its own. The plane waves fade out smoothly around 540 eV in r²SCAN, 510 eV in PBEsol and 540 eV in LDA. The conductance per area, G, is averaged over the electrons' energies at 300 K, with the atoms at rest, and is summed over 50 inequivalent k-points in r²SCAN, on a fixed mesh of 12×8. With G₁ and G₂ the perfect crystals' ballistic conductances, the specific resistance is 1/G − (1/G₁ + 1/G₂)/2, a formula that takes the arriving electrons' directions to be randomised. G is both spins' sum, as if they mixed freely in the crystals. 1 fΩ m² is 10⁻¹⁵ Ω m².", "adhesion": "The stack is parted at the weakest rigid cut that was found, which may run through the film, along one of its faces or just inside a lead. The rigid work of separation leaves each half's atoms as they were. The potentials ranked 72 partings, and r²SCAN their best 2. The relaxed work is the same cut's, and is lowered by any energy that the quenched film frees by rearranging, so that cut or another may relax to much less. The whole film is also parted rigidly from each lead, which strips off any of its light atoms that have bonded to that lead, and can leave one with no neighbour. Each half keeps the stack's plane lattice, and for the relaxed work was shaken and relaxed by r²SCAN, with no search for reconstructions. The energies are single points with 18 k-points and 0.15 eV of smearing, extrapolated to none, each with a search for lower electronic states, which tries other magnetic orders in r²SCAN only. PBEsol and RPBE use r²SCAN's structures, scaled evenly to their own mean volume of the two leads."}, "checks_and_errors": {"resistance": "This method missed its lab check. On sharp joins of 27 pairs of elemental metals, the main method differed from the resistances measured in cold, mostly sputtered multilayers by a factor of 1.8 on average, with 16 too high, and several off by over threefold. A magnet counted by a quarter of the sum of its two spins' resistances. Without the 4 pairs that mix most in those samples the mean factor was 1.6. Where two pairs' measurements differ by over 75%, it ordered them rightly 83% of the time. Through a layer of h-BN it was many orders of magnitude under the one measurement, whose transferred sheet may not have been in clean contact. We found no usable measurement for a conducting liner, a residue or a compound's join. As a second code, SIESTA with TBtrans repeated 88 of our smaller junctions in PBEsol, on the same structures and by the same formula. Of those, 53 had a liner or residue, and 81 were drawn at random. It gave no result on 2 more. It hadn't finished 2 more. Our DFT code's whole resistance differed from SIESTA's by a median 1.9%, and by at most 17%.", "adhesion": "Works of adhesion missed our lab check, on 12 similar pairs, nearly all with Cu. Clean cells at 0 K differed from the measurements, most of which were made hot, by 99% of their size on average (10 too high).", "our_tests_of_these_stacks": "In 12 stacks without a quenched film, longer leads with refined k-points moved the resistance by under 4%, but by 9% through graphene, and in eight denser k-points moved the work by under 1%. The other samples show how much the arrangement matters. No wider repeat or slower quench was tried.", "limits": "Each sample is one small periodic patch, whose atoms are at rest. Semilocal functionals can make an oxide or a nitride conduct too well."}, "layers_in_r²SCAN": {"lower Mo": {"crystal": "bcc", "surface_cells": 14, "principal_strains_in_the_plane_percent": [-0.3, -1.3], "strain_along_the_normal_percent": 0.8}, "MoO2": {"atoms": {"Mo": 18, "O": 36}, "atoms_per_nm2": 55.9, "range_of_their_heights_A": 5.9}, "upper Ru": {"crystal": "hcp", "surface_cells": 15, "principal_strains_in_the_plane_percent": [1.4, 0.3], "strain_along_the_normal_percent": -0.5, "least_angle_between_its_closest_rows_and_those_of_the_crystal_below_deg": 11}}, "resistance": {"by_method": {"r²SCAN": {"specific_resistance_fOhm_m2": 9.11, "conductance_per_fOhm_m2": 0.1016, "perfect_crystal's_ballistic_conductance_per_fOhm_m2": {"lower Mo": 1.18, "upper Ru": 1.67}, "percent_of_channels_reflected": {"lower Mo": 91.4, "upper Ru": 93.9}, "percent_that_must_reflect_for_want_of_a_channel_at_the_same_wavevector_of_this_cell": {"lower Mo": 0.0, "upper Ru": 29.0}, "specific_resistance_by_spin_fOhm_m2": {"up": 19.3, "down": 17.2}, "change_in_the_resistance_on_every_other_k_point_percent": 0.4}, "PBEsol": {"specific_resistance_fOhm_m2": 4.92, "conductance_per_fOhm_m2": 0.1777, "perfect_crystal's_ballistic_conductance_per_fOhm_m2": {"lower Mo": 1.22, "upper Ru": 1.66}, "percent_of_channels_reflected": {"lower Mo": 85.4, "upper Ru": 89.3}, "percent_that_must_reflect_for_want_of_a_channel_at_the_same_wavevector_of_this_cell": {"lower Mo": 0.0, "upper Ru": 26.0}, "specific_resistance_by_spin_fOhm_m2": {"up": 10.2, "down": 9.5}, "change_in_the_resistance_on_every_other_k_point_percent": 0.2}, "LDA": {"specific_resistance_fOhm_m2": 4.66, "conductance_per_fOhm_m2": 0.1865, "perfect_crystal's_ballistic_conductance_per_fOhm_m2": {"lower Mo": 1.24, "upper Ru": 1.66}, "percent_of_channels_reflected": {"lower Mo": 84.9, "upper Ru": 88.8}, "percent_that_must_reflect_for_want_of_a_channel_at_the_same_wavevector_of_this_cell": {"lower Mo": 0.0, "upper Ru": 26.0}, "specific_resistance_by_spin_fOhm_m2": {"up": 9.31, "down": 9.31}, "change_in_the_resistance_on_every_other_k_point_percent": 0.8}}, "range_across_methods_as_percent_of_their_mean": 71.5, "what_it_adds_to_a_via_of_10_by_10_nm_in_r²SCAN_ohm": 91.1, "spin": "r²SCAN's resistance is with spin, and with moments of up to 1.4 μB at or near the film. Without spin the same structure has 5.55 fΩ m² (39% less). PBEsol kept moments too, so the value without spin needn't be the truer one.", "r²SCAN_without_spin": {"specific_resistance_fOhm_m2": 5.55, "conductance_per_fOhm_m2": 0.1594, "perfect_crystal's_ballistic_conductance_per_fOhm_m2": {"lower Mo": 1.18, "upper Ru": 1.67}, "percent_of_channels_reflected": {"lower Mo": 86.5, "upper Ru": 90.4}, "percent_that_must_reflect_for_want_of_a_channel_at_the_same_wavevector_of_this_cell": {"lower Mo": 0.0, "upper Ru": 29.0}, "change_in_the_resistance_on_every_other_k_point_percent": 0.3}}, "adhesion": {"the weakest cut": {"rigid_work_of_separation_J_m2": {"r²SCAN": 2.2, "PBEsol": 2.26, "RPBE": 1.49}, "relaxed_work_of_separation_J_m2": {"r²SCAN": 0.94, "PBEsol": 0.88, "RPBE": 0.32}, "where": "The cut leaves 10 O of the film below it and 26 O + 18 Mo above.", "work_functions_of_the_relaxed_faces_in_r²SCAN_eV": {"lower half": 5.67, "upper half": 4.49}}, "lower Mo | MoO2": {"rigid_work_of_parting_the_whole_film_from_that_lead_J_m2": {"r²SCAN": 8.18, "PBEsol": 8.19, "RPBE": 6.82}}, "MoO2 | upper Ru": {"rigid_work_of_parting_the_whole_film_from_that_lead_J_m2": {"r²SCAN": 4.71, "PBEsol": 5.15, "RPBE": 4.03}}}, "other_samples": [{"r²SCAN_energy_over_the_given_form_J_m2": 0.007, "r²SCAN_specific_resistance_fOhm_m2": 7.55, "r²SCAN_rigid_work_of_separation_J_m2": 3.15, "r²SCAN_relaxed_work_of_separation_J_m2": 1.15, "notes": ["The film is disordered, apart from any layering.", "The cut leaves 9 O of the film below it and 27 O + 18 Mo above.", "As the halves relaxed, 28 of the film's 54 atoms moved by over 0.5 Å, and the furthest went 1.8 Å."]}, {"r²SCAN_energy_over_the_given_form_J_m2": 0.016, "r²SCAN_specific_resistance_fOhm_m2": 15.4, "r²SCAN_rigid_work_of_separation_J_m2": 2.32, "r²SCAN_relaxed_work_of_separation_J_m2": 0.96, "notes": ["The film is disordered, apart from any layering.", "The cut leaves 24 O + 10 Mo of the film below it and 12 O + 8 Mo above.", "As the halves relaxed, 28 of the film's 54 atoms moved by over 0.5 Å, and the furthest went 1.6 Å."]}], "bonds_and_charges_in_r²SCAN": {"MoO2": {"its_atoms": {"O": {"atoms": 36, "mean_bader_charge_e": -1.11, "mean_hirshfeld_moment_muB": 0.01}, "Mo": {"atoms": 18, "mean_bader_charge_e": 1.8, "mean_hirshfeld_moment_muB": 0.08}}, "their_neighbours": {"O-O": {"shortest_A": 2.43}, "O-Mo": {"shortest_A": 1.8, "within_2.53_A": {"for_each_atom": 3.1, "mean_A": 2.07}}, "O-Ru": {"shortest_A": 2.06, "within_2.53_A": {"for_each_atom": 0.1, "mean_A": 2.1}}, "Mo-O": {"shortest_A": 1.8, "within_2.53_A": {"for_each_atom": 4.6, "mean_A": 2.06}}, "Mo-Mo": {"shortest_A": 2.46, "within_3.48_A": {"for_each_atom": 3.2, "mean_A": 2.97}}, "Mo-Ru": {"shortest_A": 2.27, "within_3.48_A": {"for_each_atom": 1.8, "mean_A": 2.83}}}, "the_leads'_atoms_that_it_touches_beyond_that_range": {"Mo": {"atoms": 14, "mean_bader_charge_e": 0.59, "mean_hirshfeld_moment_muB": 0.0}, "Ru": {"atoms": 15, "mean_bader_charge_e": -0.08, "mean_hirshfeld_moment_muB": 0.0}}}, "the leads' deeper relaxed planes": {"lower Mo": {"Mo": {"atoms": 28, "mean_bader_charge_e": 0.03, "mean_hirshfeld_moment_muB": 0.0}}, "upper Ru": {"Ru": {"atoms": 30, "mean_bader_charge_e": 0.0, "mean_hirshfeld_moment_muB": 0.0}}}, "net_bader_charge_e_per_nm2": {"lower Mo": 9.2, "MoO2": -8.0, "upper Ru": -1.2}}, "notes": ["The film is disordered, apart from any layering: in its most ordered slice of 16 heavy atoms, the strongest Bragg peak off the normal has 0.74 of a lattice's amplitude, against 0.64 for random places.", "Of its 36 O atoms, the lower lead bonds to 10 and the upper to 4. So its formula is only what was put in, and its own metal has less O to itself than in bulk MoO2.", "As the halves relaxed, 19 of the film's 54 atoms moved by over 0.5 Å, and the furthest went 1.7 Å.", "In PBEsol and LDA: some or all of the moments that the run started with faded.", "The largest moment between the leads is 1.4 μB in r²SCAN, 0.4 μB in PBEsol and 0.0 μB in LDA.", "r²SCAN found moments of up to 1.4 μB in the stack, 1.3 μB in the upper half and 1.9 μB in the rigid upper half, counting the slab's far faces.", "PBEsol found moments of up to 0.3 μB in the stack, 0.7 μB in the upper half and 1.3 μB in the rigid upper half, counting the slab's far faces.", "RPBE found moments of up to 0.9 μB in the stack, 0.9 μB in the upper half and 1.6 μB in the rigid upper half, counting the slab's far faces."], "structure": {"about": "The relaxed slab. Its first 28 atoms and its next 30 are perfect crystal, which the lower and the upper lead continue.", "cell_A": [[8.1495, 0.0, 0.0], [1.434, 11.8579, 0.0], [0.0, 0.0, 40.0]], "atoms_A": [["Mo", 6.026, 1.694, 8.745], ["Mo", 6.915, 4.235, 8.745], ["Mo", 7.805, 6.776, 8.745], ["Mo", 8.694, 9.317, 8.745], ["Mo", 0.0, 0.0, 8.745], ["Mo", 0.889, 2.541, 8.745], ["Mo", 1.779, 5.082, 8.745], ["Mo", 2.668, 7.623, 8.745], ["Mo", 3.558, 10.164, 8.745], ["Mo", 3.013, 0.847, 8.745], ["Mo", 3.902, 3.388, 8.745], ["Mo", 4.792, 5.929, 8.745], ["Mo", 5.681, 8.47, 8.745], ["Mo", 6.571, 11.011, 8.745], ["Mo", 7.532, 2.117, 6.5], ["Mo", 8.422, 4.658, 6.5], ["Mo", 1.162, 7.199, 6.5], ["Mo", 2.051, 9.74, 6.5], ["Mo", 1.506, 0.423, 6.5], ["Mo", 2.396, 2.964, 6.5], ["Mo", 3.285, 5.505, 6.5], ["Mo", 4.175, 8.046, 6.5], ["Mo", 5.064, 10.587, 6.5], ["Mo", 4.519, 1.27, 6.5], ["Mo", 5.409, 3.811, 6.5], ["Mo", 6.298, 6.352, 6.5], ["Mo", 7.188, 8.893, 6.5], ["Mo", 8.077, 11.434, 6.5], ["Ru", 8.041, 4.71, 30.746], ["Ru", 2.608, 4.71, 30.746], ["Ru", 5.324, 4.71, 30.746], ["Ru", 6.667, 2.338, 30.746], ["Ru", 1.234, 2.338, 30.746], ["Ru", 3.951, 2.338, 30.746], ["Ru", 6.728, 11.825, 30.746], ["Ru", 9.444, 11.825, 30.746], ["Ru", 4.011, 11.825, 30.746], ["Ru", 5.354, 9.453, 30.746], ["Ru", 8.071, 9.453, 30.746], ["Ru", 2.638, 9.453, 30.746], ["Ru", 3.981, 7.082, 30.746], ["Ru", 6.698, 7.082, 30.746], ["Ru", 1.265, 7.082, 30.746], ["Ru", 1.252, 5.503, 32.867], ["Ru", 3.969, 5.503, 32.867], ["Ru", 6.685, 5.503, 32.867], ["Ru", 8.028, 3.132, 32.867], ["Ru", 2.595, 3.132, 32.867], ["Ru", 5.312, 3.132, 32.867], ["Ru", 6.655, 0.76, 32.867], ["Ru", 1.222, 0.76, 32.867], ["Ru", 3.938, 0.76, 32.867], ["Ru", 6.715, 10.247, 32.867], ["Ru", 1.282, 10.247, 32.867], ["Ru", 3.999, 10.247, 32.867], ["Ru", 5.342, 7.875, 32.867], ["Ru", 8.059, 7.875, 32.867], ["Ru", 2.625, 7.875, 32.867], ["Mo", 1.549, 0.458, 15.51], ["Mo", 2.396, 3.156, 15.613], ["Mo", 3.223, 5.628, 15.541], ["Mo", 4.162, 8.164, 15.474], ["Mo", 5.102, 10.6, 15.409], ["Mo", 4.554, 1.283, 15.532], ["Mo", 5.408, 3.921, 15.563], ["Mo", 6.243, 6.465, 15.429], ["Mo", 7.167, 8.992, 15.312], ["Mo", 8.071, 11.444, 15.371], ["Mo", 7.592, 2.178, 15.525], ["Mo", 8.355, 4.724, 15.425], ["Mo", 1.053, 7.17, 15.505], ["Mo", 2.028, 9.758, 15.366], ["Mo", 2.994, 0.884, 13.26], ["Mo", 3.9, 3.4, 13.298], ["Mo", 4.769, 5.928, 13.277], ["Mo", 5.696, 8.479, 13.204], ["Mo", 6.555, 11.056, 13.149], ["Mo", 6.017, 1.725, 13.241], ["Mo", 6.921, 4.248, 13.281], ["Mo", 7.802, 6.782, 13.192], ["Mo", 8.705, 9.305, 13.239], ["Mo", 8.13, 0.022, 13.243], ["Mo", 0.89, 2.551, 13.28], ["Mo", 1.776, 5.093, 13.259], ["Mo", 2.676, 7.591, 13.243], ["Mo", 3.554, 10.17, 13.255], ["Mo", 4.518, 1.289, 10.977], ["Mo", 5.405, 3.816, 10.999], ["Mo", 6.301, 6.34, 10.988], ["Mo", 7.186, 8.884, 10.962], ["Mo", 8.09, 11.426, 10.99], ["Mo", 7.533, 2.125, 11.003], ["Mo", 8.426, 4.646, 10.987], ["Mo", 1.158, 7.196, 10.99], ["Mo", 2.058, 9.736, 10.981], ["Mo", 1.516, 0.429, 10.995], ["Mo", 2.395, 2.964, 10.993], ["Mo", 3.286, 5.495, 11.005], ["Mo", 4.165, 8.041, 10.987], ["Mo", 5.073, 10.59, 10.979], ["Ru", 1.265, 5.464, 24.404], ["Ru", 3.995, 5.467, 24.429], ["Ru", 6.747, 5.48, 24.463], ["Ru", 7.972, 3.144, 24.359], ["Ru", 2.576, 3.217, 24.4], ["Ru", 5.378, 3.17, 24.376], ["Ru", 6.695, 0.801, 24.449], ["Ru", 1.14, 0.897, 24.467], ["Ru", 3.98, 0.815, 24.315], ["Ru", 6.772, 10.279, 24.338], ["Ru", 1.288, 10.286, 24.396], ["Ru", 3.965, 10.158, 24.295], ["Ru", 5.359, 7.831, 24.331], ["Ru", 8.124, 7.891, 24.416], ["Ru", 2.64, 7.812, 24.369], ["Ru", 8.048, 4.696, 26.566], ["Ru", 2.621, 4.696, 26.562], ["Ru", 5.339, 4.716, 26.517], ["Ru", 6.681, 2.331, 26.501], ["Ru", 1.226, 2.37, 26.586], ["Ru", 3.931, 2.313, 26.482], ["Ru", 6.693, 11.809, 26.442], ["Ru", 9.438, 11.823, 26.555], ["Ru", 4.013, 11.823, 26.473], ["Ru", 5.354, 9.462, 26.482], ["Ru", 8.058, 9.458, 26.448], ["Ru", 2.645, 9.447, 26.478], ["Ru", 3.986, 7.085, 26.516], ["Ru", 6.713, 7.103, 26.522], ["Ru", 1.271, 7.085, 26.506], ["Ru", 1.257, 5.513, 28.633], ["Ru", 3.978, 5.514, 28.652], ["Ru", 6.688, 5.515, 28.646], ["Ru", 8.018, 3.135, 28.647], ["Ru", 2.608, 3.124, 28.648], ["Ru", 5.307, 3.124, 28.606], ["Ru", 6.631, 0.753, 28.618], ["Ru", 1.228, 0.755, 28.634], ["Ru", 3.946, 0.756, 28.628], ["Ru", 6.716, 10.254, 28.63], ["Ru", 1.28, 10.231, 28.622], ["Ru", 3.999, 10.247, 28.621], ["Ru", 5.347, 7.884, 28.626], ["Ru", 8.064, 7.888, 28.638], ["Ru", 2.632, 7.881, 28.629], ["O", 6.926, 10.136, 22.227], ["O", 6.929, 8.292, 20.399], ["Mo", 3.32, 3.578, 18.577], ["Mo", 7.213, 7.361, 18.763], ["O", 5.304, 3.74, 18.965], ["O", 4.027, 2.832, 16.877], ["O", 4.989, 5.506, 16.826], ["O", 1.209, 3.7, 18.921], ["O", 0.919, 7.056, 18.926], ["Mo", 3.676, 3.223, 22.304], ["Mo", 6.647, 7.002, 22.093], ["O", 7.115, 3.004, 20.989], ["O", 1.563, 11.041, 22.496], ["Mo", 7.333, 10.418, 20.34], ["O", 4.881, 7.714, 18.848], ["Mo", 2.212, 9.181, 22.108], ["O", 2.222, 9.304, 18.165], ["Mo", 2.04, 0.143, 22.521], ["Mo", 1.335, 1.746, 19.066], ["O", 8.579, 7.896, 22.392], ["O", 3.303, 5.476, 18.93], ["O", 4.561, 9.493, 17.012], ["O", 9.26, 9.915, 20.396], ["O", 5.416, 5.802, 20.882], ["O", 7.193, 3.642, 16.865], ["Mo", 6.196, 4.317, 22.26], ["O", 3.763, 9.882, 21.041], ["O", 7.559, 1.025, 18.81], ["Mo", 2.711, 7.49, 18.865], ["Mo", 4.059, 9.718, 18.88], ["O", 7.436, 7.598, 16.823], ["O", 1.023, 1.207, 21.054], ["O", 3.091, 11.498, 18.937], ["O", 3.633, 1.255, 22.246], ["Mo", 5.192, 9.298, 22.291], ["Mo", 7.479, 1.335, 21.978], ["O", 1.488, 11.201, 16.699], ["O", 2.764, 7.181, 16.811], ["O", 2.857, 4.892, 21.609], ["O", 3.25, 0.244, 16.653], ["Mo", 4.172, 6.709, 22.264], ["O", 6.259, 0.374, 21.039], ["Mo", 1.402, 6.04, 22.204], ["Mo", 9.308, 11.0, 18.715], ["O", 5.702, 10.584, 19.593], ["O", 7.811, 9.869, 18.404], ["Mo", 5.34, 5.772, 18.867], ["O", 1.162, 1.915, 16.853], ["O", 2.648, 7.461, 20.996], ["Mo", 7.413, 3.282, 18.949], ["O", 6.198, 1.067, 16.626], ["O", 3.089, 2.429, 19.977], ["O", 7.977, 5.489, 21.416], ["O", 7.219, 5.381, 18.874]]}, "run_times": ["r²SCAN relaxation of a bulk crystal, in our DFT code, 2 runs (1 to 2 atoms): 4 to 13 s each on 8 vCPUs (AMD EPYC).", "r²SCAN relaxation of the bulk crystals on their common plane lattice, in our DFT code (2 atoms): 76 s on 8 vCPUs (AMD EPYC).", "melting and quenching of the film with the learned potentials PET-MAD-XS and PET-MAD (199 atoms): 1,602 s on 16 vCPUs (AMD EPYC).", "r²SCAN relaxation of the stack, in our DFT code, 6 runs (199 atoms): 70 to 295 s each on one H200.", "r²SCAN single point, in our DFT code, 34 runs (70 to 199 atoms): 45 to 703 s each on one H200.", "search for the weakest rigid cut with the learned potentials PET-MAD-XS and PET-MAD, 3 runs (199 atoms): 135 to 214 s each on 16 vCPUs (AMD EPYC, Intel Xeon).", "r²SCAN relaxation of one of the parted halves, in our DFT code, 10 runs (79 to 120 atoms): 14 to 79 s each on one H200.", "PBEsol relaxation of a bulk crystal, in our DFT code (1 atoms): 7 s on 8 vCPUs (AMD EPYC).", "PBEsol relaxation of a bulk crystal, in our DFT code (2 atoms): 8 s on 16 vCPUs (AMD EPYC).", "PBEsol single point, in our DFT code, 9 runs (70 to 199 atoms): 24 to 147 s each on one H200.", "RPBE relaxation of a bulk crystal, in our DFT code (1 atoms): 6 s on 8 vCPUs (AMD EPYC).", "RPBE relaxation of a bulk crystal, in our DFT code (2 atoms): 6 s on 16 vCPUs (AMD EPYC).", "RPBE single point, in our DFT code, 8 runs (75 to 199 atoms): 31 to 85 s each on one H200.", "RPBE single point, in our DFT code (70 atoms): 31 s on one H100.", "r²SCAN transmission in our DFT code, 3 runs (359 atoms): 596 to 614 s each on one H200.", "PBEsol transmission in our DFT code (359 atoms): 584 s on one H200.", "LDA transmission in our DFT code (359 atoms): 561 s on one H200.", "r²SCAN transmission in our DFT code (359 atoms): 267 s on one H100."]}